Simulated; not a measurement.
{"formula": "Cs2MnSnTe4", "space_group": "Fddd", "property": "phonon spectrum", "method": {"name": "harmonic phonons by finite displacements in r²SCAN+rVV10", "program": "The DFT code for the forces and phonopy 4.13 for the interpolation, with our own scripts for the force constants and sums", "known_error": "In our tests of r²SCAN on magnetic insulators, mostly with a U, the highest optical frequency at Γ, without any longitudinal shift, was typically 1% from the measured one and at worst 35% (17 crystals), and the entropy, which lacks the spins' part, up to 22% too low (4)."}, "notes": ["The force constants are from frozen waves at 8 distinct wavevectors, on a superlattice that is at least 13 Å across.", "Its magnetic state has less symmetry than its space group, as has any distortion that comes with it, which can split modes, and where it makes two kinds of one named point, the softer is listed.", "The LO–TO splitting is from Born charges and ε∞ found by perturbation theory with PBEsol+U, on the crystal as relaxed in PBEsol+U, with a U of 3.9 eV on Mn, so the longitudinal modes and the highest frequency are less sure than the rest.", "The sums over the modes are given whether or not the crystal survives to each temperature, and leave out anharmonicity, thermal expansion and the spins' part.", "An instability between the calculated wavevectors could be missed, as could a weak one to a uniform strain.", "The Debye temperature is that of a Debye spectrum with the same mean frequency, and can lie far from the usual one, which rests on the sound waves.", "The dispersion's lines are in the reciprocal axes of the conventional cell, and run from Γ up to the wave that doubles the primitive cell. A point with * is interpolated, which is least sure for the lowest branches, and can make a real mode imaginary. At ζ = 0 the longitudinal modes have their shift for that direction. The moments make some equivalent directions unlike. Each line is only one of those, and its indices don't say which.", "Wavevectors q are in the reciprocal axes of the conventional cell. After ≡ comes the shortest equivalent one.", "The values leave out spin–orbit coupling.", "The remaining notes are on the crystal's structure and ground state.", "Without a U, the gap in r²SCAN+rVV10 of a compound with moments on an open d shell can be several times too narrow.", "r²SCAN+rVV10 can choose the wrong magnetic order, or give one to a crystal that really has none."], "values": {"has_imaginary_modes": false, "highest_frequency_cm-1": 213, "optical_frequencies_at_gamma_cm-1": [20, 24, 30, 36, 39, 42, 43, 44, 46, 48, 48, 48, 51, 53, 54, 55, 57, 58, 59, 59, 61, 64, 70, 72, 76, 76, 76, 83, 84, 108, 109, 136, 139, 151, 152, 154, 155, 162, 163, 192, 194, 201, 206, 208, 209], "frequencies_at_zone_boundary_cm-1": {"q = (0, 0, 1)": [8, 8, 20, 20, 28, 28, 33, 33, 44, 44, 46, 46, 46, 46, 48, 48, 54, 54, 55, 55, 60, 60, 60, 60, 70, 70, 71, 71, 78, 78, 84, 84, 109, 109, 138, 138, 152, 152, 155, 155, 163, 163, 193, 193, 206, 206, 209, 209], "q = (0, 1, 0)": [18, 18, 29, 29, 32, 32, 34, 34, 37, 37, 41, 41, 45, 45, 52, 52, 56, 56, 57, 57, 59, 59, 60, 60, 70, 70, 73, 73, 75, 75, 85, 85, 109, 109, 136, 137, 152, 152, 155, 155, 163, 163, 198, 198, 198, 198, 212, 212], "q = (1, 0, 0) ≡ (0, 1, 1)": [20, 20, 25, 25, 29, 29, 35, 35, 39, 39, 42, 42, 47, 47, 54, 54, 54, 54, 57, 57, 59, 59, 60, 60, 70, 70, 73, 73, 75, 75, 85, 85, 109, 109, 136, 136, 151, 152, 155, 155, 163, 163, 196, 196, 199, 199, 213, 213], "q = (1/2, 1/2, 1/2)": [26, 28, 30, 31, 33, 34, 34, 35, 38, 39, 41, 44, 46, 48, 48, 50, 52, 54, 55, 56, 57, 58, 60, 61, 61, 65, 70, 72, 73, 75, 82, 84, 113, 115, 134, 134, 153, 153, 154, 154, 192, 192, 195, 196, 197, 198, 199, 201]}, "dispersion_cm-1": {"(ζ, 0, 0)": {"ζ = 0": [0, 0, 0, 20, 24, 30, 37, 39, 42, 43, 44, 46, 48, 48, 48, 51, 53, 55, 57, 57, 58, 59, 59, 61, 64, 70, 72, 75, 76, 76, 84, 86, 108, 109, 136, 139, 151, 152, 154, 155, 163, 185, 192, 194, 201, 206, 209, 209], "ζ = 1/2*": [24, 27, 29, 32, 32, 33, 35, 37, 38, 40, 40, 42, 45, 47, 48, 49, 55, 55, 55, 56, 56, 61, 61, 61, 62, 65, 69, 71, 73, 75, 81, 84, 113, 115, 134, 135, 153, 153, 154, 154, 191, 193, 194, 196, 197, 198, 198, 202], "ζ = 1": [20, 20, 25, 25, 29, 29, 35, 35, 39, 39, 42, 42, 47, 47, 54, 54, 54, 54, 57, 57, 59, 59, 60, 60, 70, 70, 73, 73, 75, 75, 85, 85, 109, 109, 136, 136, 151, 152, 155, 155, 163, 163, 196, 196, 199, 199, 213, 213]}, "(0, ζ, 0)": {"ζ = 0": [0, 0, 0, 20, 24, 30, 36, 39, 42, 43, 44, 46, 48, 48, 51, 52, 53, 54, 55, 57, 59, 59, 60, 61, 64, 72, 75, 75, 76, 76, 83, 84, 108, 109, 136, 139, 151, 152, 154, 155, 162, 163, 194, 200, 201, 206, 208, 209], "ζ = 1/2*": [9, 15, 20, 26, 28, 30, 30, 36, 41, 42, 43, 45, 45, 47, 50, 51, 54, 55, 57, 58, 59, 59, 60, 61, 66, 74, 74, 75, 75, 76, 84, 84, 108, 109, 136, 138, 151, 152, 154, 155, 163, 163, 195, 199, 199, 202, 210, 211], "ζ = 1": [18, 18, 29, 29, 32, 32, 34, 34, 37, 37, 41, 41, 45, 45, 52, 52, 56, 56, 57, 57, 59, 59, 60, 60, 70, 70, 73, 73, 75, 75, 85, 85, 109, 109, 136, 137, 152, 152, 155, 155, 163, 163, 198, 198, 198, 198, 212, 212]}, "(0, 0, ζ)": {"ζ = 0": [0, 0, 0, 20, 24, 30, 36, 39, 42, 43, 44, 46, 48, 48, 49, 51, 53, 54, 57, 57, 58, 59, 59, 61, 64, 70, 72, 75, 76, 78, 83, 84, 108, 109, 136, 139, 151, 152, 154, 155, 162, 163, 192, 194, 205, 206, 208, 209], "ζ = 1/2*": [5, 6, 15, 20, 23, 30, 35, 36, 43, 43, 44, 46, 47, 48, 49, 50, 51, 55, 56, 57, 58, 59, 60, 61, 67, 70, 71, 74, 77, 78, 84, 84, 108, 109, 137, 138, 151, 152, 154, 155, 162, 163, 193, 194, 205, 206, 208, 209], "ζ = 1": [8, 8, 20, 20, 28, 28, 33, 33, 44, 44, 46, 46, 46, 46, 48, 48, 54, 54, 55, 55, 60, 60, 60, 60, 70, 70, 71, 71, 78, 78, 84, 84, 109, 109, 138, 138, 152, 152, 155, 155, 163, 163, 193, 193, 206, 206, 209, 209]}}, "density_of_states": {"bin_width_cm-1": 20, "percent_of_modes": [2, 16, 28, 16, 4, 4, 4, 8, 2, 9, 5]}, "mean_frequency_cm-1": 90, "mean_frequency_by_element_cm-1": {"Cs": 48, "Mn": 146, "Sn": 134, "Te": 85}, "debye_temperature_of_the_mean_frequency_K": 172, "widest_gap_cm-1": 22, "branch_groups": [{"branches": 32, "range_cm-1": [0, 86], "kinetic_energy_percent": {"Te": 51, "Cs": 37}}, {"branches": 2, "range_cm-1": [108, 115], "kinetic_energy_percent": {"Te": 97}}, {"branches": 2, "range_cm-1": [133, 139], "kinetic_energy_percent": {"Te": 98}}, {"branches": 4, "range_cm-1": [151, 155], "kinetic_energy_percent": {"Mn": 54, "Te": 29, "Sn": 17}}, {"branches": 8, "range_cm-1": [162, 213], "kinetic_energy_percent": {"Sn": 36, "Te": 33, "Mn": 31}}], "zero_point_energy_meV_per_atom": 16.7, "vibrational_free_energy_meV_per_atom": {"50 K": 14, "100 K": 3, "200 K": -33, "298 K": -81, "600 K": -273, "1000 K": -587}, "vibrational_entropy_J_per_K_mol_atoms": {"50 K": 13.5, "100 K": 26.3, "200 K": 42.0, "298 K": 51.7, "600 K": 68.9, "1000 K": 81.6}, "isochoric_heat_capacity_J_per_K_mol_atoms": {"50 K": 15.6, "100 K": 21.1, "200 K": 23.8, "298 K": 24.4, "600 K": 24.8, "1000 K": 24.9}, "isochoric_specific_heat_at_298_K_J_per_g_K": 0.206, "mean_on_site_force_constant_N_per_m": {"Cs": 20, "Mn": 79, "Sn": 159, "Te": 75}, "rms_displacement_along_one_axis_at_298_K_Å": {"Cs": 0.194, "Mn": 0.169, "Sn": 0.149, "Te": 0.169}, "rms_displacement_along_one_axis_at_0_K_Å": {"Cs": 0.055, "Mn": 0.055, "Sn": 0.043, "Te": 0.048}, "rms_displacement_by_axis_at_298_K_Å": {"Cs": {"a": 0.195, "b": 0.211, "c": 0.174}, "Mn": {"a": 0.136, "b": 0.183, "c": 0.185}, "Sn": {"a": 0.133, "b": 0.158, "c": 0.154}, "Te": {"a": 0.151, "b": 0.187, "c": 0.167}}}, "structure": {"origin_choice": 2, "cell": {"a": 6.768, "b": 14.936, "c": 25.973}, "sites": [["Cs", "16g", 0.125, 0.125, 0.4403], ["Mn", "8a", 0.125, 0.125, 0.125], ["Sn", "8b", 0.125, 0.125, 0.625], ["Te", "32h", 0.1241, 0.2751, 0.9363]], "relaxed_in": "r²SCAN+rVV10", "starting_structure": "a measured one from the Crystallography Open Database"}, "ground_state": {"method": "r²SCAN+rVV10", "program": "dft", "energy_above_hull_meV_per_atom": 4, "magnetic_order": "antiferromagnetic"}, "notes_on_the_results": {"notes": ["The optical frequencies at Γ are without the shift of the longitudinal modes, which takes none above the highest.", "The zone's boundary is listed only where a wave doubles the cell. The softest mode there has 55% of its kinetic energy on Te, 25% on Cs and 14% on Sn.", "The forces are those of its calculated antiferromagnetic order at 0 K."]}, "run_times": {"this_property": ["r²SCAN+rVV10 single point, 217 runs (spin-polarised): from 38 s (32 atoms, 32 k-points) to 5.3 min (64 atoms, 16 k-points) on 16 vCPUs, summing to 7.4 h.", "PBEsol+U single point, 2 runs (32 atoms, spin-polarised): 14 s (12 k-points) and 50 s (48 k-points) on 16 vCPUs (AMD EPYC).", "PBEsol+U relaxation, 2 runs (32 atoms, spin-polarised): 51 s (45 k-points, 2 steps) and 54 s (16 k-points, 7 steps) on 16 vCPUs (AMD EPYC).", "PBEsol+U single point with band energies, 2 runs (32 atoms, 45 k-points, spin-polarised): 41 s (bands at 7 k-points) and 1.7 min (bands at 52 k-points) on 16 vCPUs (AMD EPYC).", "PBEsol+U DFPT permittivity and Born charges with their ground state (32 atoms, 45 k-points, further k-points of its own for the field's response, spin-polarised): 23 min on 16 vCPUs (AMD EPYC).", "phonopy, phonon spectrum and thermal properties from given force constants (16 atoms): 10 s on 4 vCPUs (Intel Xeon).", "phonopy, phonon density of states from given force constants (16 atoms): 4 s on 4 vCPUs (Intel Xeon).", "phonopy, phonon dispersion from given force constants (16 atoms): 2 s on 4 vCPUs (Intel Xeon).", "Together these used 125 vCPU-hours."]}}